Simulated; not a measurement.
{"capacitor": "A film of wurtzite AlN (0001), 8 cation planes thick, at the polar bulk's lattice, between Pt(111) electrodes", "model": "It's a periodic stack at 0 K, which starts as one domain with abrupt, coherent interfaces, though the search may move their outermost anions. One slab of the electrode joins the film's top to the next image's bottom, which shorts the capacitor. The cell's area is 25.0 Å², each plane has 3 of the film's cations, and the electrodes are strained onto it. Unless a change is named, the film starts stoichiometric, in whole bilayers. Polarisation is counted from the flat, layered form's, so it points to the metal-polar face.", "method": "Plane-wave PAW DFT in VASP 6.6.1 at 520 eV, with 6 irreducible k-points, Gaussian smearing of 0.15 eV and no spin. For each face the learned potential PET-MAD proposed structures, from a basin-hopping search of the registry and the outermost atoms' places, at one orientation of the electrode. Where it found several low ones, they were ranked by three DFT steps each, in a film of 6 cation planes whose middle was held as in the bulk. The whole stack's atoms and its third cell vector were then relaxed in r²SCAN+rVV10, with PET-MAD proposing the steps. Every other method is a single point on that structure. A barrier is the distance from the Fermi level to the film's band edge, extrapolated to its outermost cations along the straight line of the electrostatic potential at its middle's atoms, whose slope is the field. In a polar (001) fluorite that line is fitted with a tail from each face, which falls to 31% a plane, so its field is the one that the middle would have without the faces' distortions. r²SCAN+rVV10's edges are those of a crystal that repeats the film's middle, on a Γ-centred mesh and without spin–orbit coupling. Each other method's edges are those, moved by its difference from r²SCAN+rVV10 in the bulk. r²SCAN+rVV10, PBEsol, LDA and RPBE, whose gaps are too small, are each self-consistent in the whole stack, as is TASK, whose gap is wider. The values with HSE06's edges keep r²SCAN+rVV10's potential and Fermi level in the stack. The polarisation is the Berry phase of the crystal that repeats the middle, and the displacement field adds the electrons' response to the film's field, by PBEsol's optical permittivity. A layer's offset is null where it lacks a fifth or more of the bulk's anions. A contact is a pair within 1.2 times the sum of its covalent radii, and isn't a bond where anions lie between two metals.", "known_errors": "These ideal interfaces miss our marks against measured ones, which are rough, oxidised and full of defects. Our 52 barriers with HSE06's edges are a mean of 0.6 eV (28%) off, counting three that we couldn't calculate as wholly wrong, and their changes between electrodes 0.47 eV (94%), with 71% of signs right. In GaN the Fermi level always came out too near the valence band, by up to 1.2 eV. In our own tests, HSE06 in the whole stack differed from its edges alone by a mean of 0.15 eV, and by up to 0.7 (25%). An electrode twice as thick moved two stacks' barriers by up to 0.07 eV (3%), and Quantum ESPRESSO matched VASP's PBEsol barriers to a mean of 0.01 eV (under 1%). The barriers' changes on switching also miss our mark. Eight are a mean of 0.7 eV (130%) from measured ones, which is worse than guessing no change. SrRuO₃'s screening length on BaTiO₃ is 2.1 and 3.4 times two measured ones. An electrode twice as thick moved two stacks' changes by 0.05 eV (14 and 10%). Faces of nearly the same energy can have very different barriers, and the search can miss a lower one. Between HfO₂, Hf₀.₅Zr₀.₅O₂ and ZrO₂ on one electrode, beyond the usual shift between those films, 30% of the barriers differed by over 0.25 eV (14% of their mean), and the worst by 2.5 eV, which can reverse the change on switching. So such a difference may come from the face that was found, and not from the film or electrode.", "numerical_checks": "The relaxation took 5 DFT points, and left a largest force of 0.021 eV/Å. A single point with spin ended with no moment over 0.05 µB. A finer k-mesh moves PBEsol's barriers by up to 0.024 eV (0.6% of its gap), and the voltage across the film from -0.028 to -0.005 V (by 84%).", "doubts": ["Some of these results are doubtful; see the notes after them."], "the_film's_bulk": {"lattice": "stress-free", "atoms_in_its_cell": 4, "that_cell's_r²SCAN+rVV10_edges_A": [3.101, 3.101, 4.968], "angles_deg": [90.0, 90.0, 120.0], "gaps_eV": {"r²SCAN+rVV10": 4.93, "PBEsol": 4.22, "LDA": 4.32, "RPBE": 4.34, "TASK": 6.01, "HSE06": 5.67}, "the_polar_phase's_r²SCAN+rVV10_polarisation_across_the_film_uC_per_cm2": 135.2, "its_PBEsol_optical_permittivity": 4.7}, "the_electrodes": {"crystal": "fcc Pt", "face": "Pt(111)", "r²SCAN+rVV10_bulk_a_b_c_A": [3.935, 3.935, 3.935], "principal_strains_to_fit_the_film_percent": [-3.5, -3.5], "atomic_planes": 5, "atoms_in_its_first_plane": {"Pt": 4}}, "on_switching": {"about": "The downward state is the upward one inverted. Each polarity has its own lowest interfaces, so these include any change in their bonding or registry, which a real electrode may not follow. The effective screening length is ε₀ times the barrier's change over the displacement field's, and is negative where that bonding outweighs the imperfect screening.", "either_electrode": {"electron_barrier_with_the_polarisation_pointing_away_less_towards_it_eV": {"r²SCAN+rVV10": 0.01, "PBEsol": 0.03, "LDA": 0.06, "RPBE": 0.02, "TASK": 0.0, "the_methods_agree_in_sign": "too close to tell", "PBEsol_on_a_finer_k-mesh": 0.0}, "r²SCAN+rVV10_effective_screening_length_A": 0.0}}, "polarised_upwards": {"outcome": "It stays polar, with 100% of the bulk's polarisation across its middle.", "between_the_outermost_cation_planes_A": 17.44, "barriers_at_the_bottom_and_top_eV": {"HSE06's edges on r²SCAN+rVV10's line-up": {"for_electrons": [3.57, 3.56], "for_holes": [2.09, 2.1]}, "r²SCAN+rVV10": {"for_electrons": [3.48, 3.47], "for_holes": [1.44, 1.45]}, "PBEsol": {"for_electrons": [2.98, 2.95], "for_holes": [1.24, 1.27]}, "LDA": {"for_electrons": [3.09, 3.03], "for_holes": [1.23, 1.29]}, "RPBE": {"for_electrons": [3.03, 3.02], "for_holes": [1.3, 1.32]}, "TASK": {"for_electrons": [4.39, 4.4], "for_holes": [1.61, 1.61]}, "PBEsol_on_a_finer_k-mesh": {"for_electrons": [2.98, 2.97], "for_holes": [1.24, 1.24]}}, "upward_field_in_the_film_MV_per_cm": {"r²SCAN+rVV10": -0.1, "PBEsol": -0.2, "LDA": -0.3, "RPBE": -0.1, "TASK": 0.0}, "r²SCAN+rVV10_in_the_middle": {"upward_polarisation_of_its_structure_at_no_field_uC_per_cm2": 135.1, "upward_displacement_field_uC_per_cm2": 135.1, "strain_across_the_film_percent": 0.1}, "r²SCAN+rVV10_cation_planes_from_the_bottom": {"height_A": [0.0, 2.49, 4.98, 7.46, 9.95, 12.43, 14.92, 17.44], "cations'_offset_above_their_layer's_anions_A": [0.51, 0.59, 0.59, 0.59, 0.59, 0.59, 0.59, 0.63], "that_offset_in_the_bulk_A": [0.59, 0.59, 0.59, 0.59, 0.59, 0.59, 0.59, 0.59], "states_at_the_Fermi_level_per_eV_and_cation": [0.0067, 0.0013, 0.00014, 3e-05, 8.9e-05, 0.00051, 0.0049, 0.0093], "cations'_mean_Bader_charge_e": [2.4, 2.4, 2.4, 2.4, 2.4, 2.4, 2.4, 2.35]}, "r²SCAN+rVV10_interfaces": {"bottom": {"outermost_cations_to_the_electrode's_first_plane_A": 2.64, "that_plane's_buckling_A": 0.34, "outermost_non-metals'_heights_beyond_those_cations_A": {"N": [0.5, 0.5, 0.53]}, "contacts_from_the_film_to_the_electrode": [{"pair": "N–Pt", "per_nm2": 12.0, "shortest_and_mean_A": [2.16, 2.17]}, {"pair": "Al–Pt", "per_nm2": 28.0, "shortest_and_mean_A": [2.78, 3.0]}], "Bader_charge_of_the_electrode's_nearer_half_e_per_nm2": 1.25, "outermost_non-metals'_mean_Bader_charges_e": {"N": -1.94}, "search": "PET-MAD relaxed 192 structures, and DFT tried 2. In J/m² over the chosen one they had 0.00, 0.04 in r²SCAN+rVV10, roughly, and 0.00, 0.05 on PET-MAD."}, "top": {"outermost_cations_to_the_electrode's_first_plane_A": 2.37, "that_plane's_buckling_A": 0.09, "outermost_non-metals'_heights_beyond_those_cations_A": {"N": [-0.64, -0.64, -0.6]}, "contacts_from_the_film_to_the_electrode": [{"pair": "Al–Pt", "per_nm2": 24.0, "shortest_and_mean_A": [2.49, 2.74]}], "Bader_charge_of_the_electrode's_nearer_half_e_per_nm2": -6.86, "outermost_non-metals'_mean_Bader_charges_e": {"N": -2.36}, "search": "PET-MAD relaxed 192 structures, and DFT tried 2. In J/m² over the chosen one they had 0.00, 0.01 in r²SCAN+rVV10, roughly, and 0.00, 0.01 on PET-MAD."}}, "r²SCAN+rVV10_structure": {"formula": "N24Al24Pt20", "cell_A": [[0.0, 5.371, 0.0], [-4.651, 2.685, 0.0], [-1.329, 1.557, 32.165]], "atoms_x_y_z_A": "Pt -1.80 5.88 -5.18; Pt -4.18 4.52 -5.12; Pt -1.80 3.22 -4.99; Pt -4.10 7.22 -4.99; Pt -2.97 5.20 -2.89; Pt -0.76 1.12 -2.57; Pt -0.56 3.78 -2.55; Pt -3.01 2.63 -2.55; N -1.38 6.12 -0.53; N -2.99 3.34 -0.50; N -4.59 6.12 -0.50; Al -2.99 5.19 -0.11; Al -1.44 2.51 0.05; Al -4.54 7.88 0.06; N -2.99 5.20 1.84; N -4.54 7.88 1.94; N -1.44 2.51 1.94; Al -2.99 3.42 2.49; Al -4.53 6.08 2.49; Al -1.45 6.08 2.50; N -1.45 6.09 4.39; N -2.99 3.41 4.39; N -4.53 6.09 4.39; Al -4.54 7.88 4.97; Al -1.44 2.51 4.97; Al -2.99 5.20 4.99; N -4.54 7.88 6.87; N -1.44 2.51 6.87; N -2.99 5.20 6.88; Al -1.44 6.09 7.46; Al -2.99 3.41 7.46; Al -4.54 6.09 7.46; N -1.44 6.10 9.36; N -2.99 3.41 9.36; N -4.54 6.10 9.36; Al -4.54 7.89 9.95; Al -1.44 2.52 9.95; Al -2.99 5.20 9.95; N -1.44 2.52 11.84; N -4.54 7.89 11.85; N -2.99 5.20 11.85; Al -1.44 6.10 12.43; Al -2.99 3.41 12.43; Al -4.54 6.10 12.43; N -1.44 6.10 14.33; N -2.99 3.41 14.33; N -4.54 6.09 14.33; Al -4.54 7.89 14.91; Al -2.99 5.20 14.91; Al -1.44 2.51 14.93; N -4.54 7.89 16.80; N -2.99 5.20 16.80; N -1.44 2.51 16.84; Al -4.54 6.10 17.41; Al -2.99 3.43 17.45; Al -1.44 6.07 17.47; Pt -1.65 4.76 19.75; Pt -3.97 3.42 19.81; Pt -3.99 6.10 19.84; Pt -1.66 2.06 19.84; Pt -3.15 2.01 22.25; Pt -0.83 3.35 22.26; Pt -0.84 0.66 22.29; Pt -3.17 4.69 22.30; Pt -4.31 6.78 24.63; Pt -1.98 2.75 24.66; Pt -1.99 5.43 24.74; Pt -4.32 4.09 24.74"}}, "notes_on_the_results": {"doubts": ["In this stack, the bottom electrode's planes 1 and 2, counted from the film, slid over the next by up to 0.8 Å, out of its crystal's stacking.", "In this stack, the top electrode's plane 2, counted from the film, slid over the next by 0.7 Å, out of its crystal's stacking."]}, "run_times": ["r²SCAN+rVV10 relaxation of the film's bulk crystal in VASP (4 atoms): 126 s on 32 vCPUs (AMD EPYC).", "r²SCAN+rVV10, PBEsol, LDA, RPBE, TASK band edges of the film's bulk crystal in VASP (4 atoms): 22 s on 32 vCPUs (AMD EPYC).", "HSE06 band edges of the film's bulk crystal in VASP (4 atoms): 49 s on 32 vCPUs (AMD EPYC).", "r²SCAN+rVV10 Berry phases and PBEsol optical permittivity of the film's bulk crystal in VASP (4 atoms): 206 s on 32 vCPUs (Intel Xeon).", "r²SCAN+rVV10 relaxation of an electrode's bulk crystal in VASP (4 atoms): 309 s on 16 vCPUs (AMD EPYC).", "search for an interface's structure with the learned potential PET-MAD, 2 runs (44 atoms): 285 to 323 s each on 32 vCPUs (AMD EPYC).", "first relaxation of a capacitor with the learned potential PET-MAD, 4 runs (56 to 68 atoms): 11 to 21 s each on 8 vCPUs (AMD EPYC, Intel Xeon).", "r²SCAN+rVV10 relaxation of a capacitor in VASP, with steps from PET-MAD, 4 runs (56 to 68 atoms): 505 to 1,202 s each on 32 vCPUs (AMD EPYC, Intel Xeon).", "r²SCAN+rVV10 single point of a capacitor in VASP, with Bader charges by critic2 (68 atoms): 272 s on 32 vCPUs (AMD EPYC).", "PBEsol, LDA, RPBE single points of a capacitor in VASP (68 atoms): 271 s on 32 vCPUs (AMD EPYC).", "PBEsol single point of a capacitor in VASP (68 atoms): 287 s on 32 vCPUs (AMD EPYC).", "r²SCAN+rVV10 single point of a capacitor with spin in VASP (68 atoms): 631 s on 32 vCPUs (AMD EPYC).", "TASK single point of a capacitor in VASP (68 atoms): 222 s on 32 vCPUs (AMD EPYC).", "r²SCAN+rVV10 band edges and Berry phase of a crystal that repeats the film's middle in VASP (4 atoms): 57 s on 32 vCPUs (AMD EPYC)."]}